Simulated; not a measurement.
{"formula": "Fe4Co", "space_group": "Fmmm", "property": "plasma frequency and Fermi velocity", "method": {"name": "r²SCAN", "program": "The DFT code and BoltzTraP2 26.3.1", "known_error": "In our tests on 28 metals, its plasma frequencies missed the measured ones by 13% in the median and were mostly too high, most of all in the magnets Fe and FeSn, at 1.7 and 2.6 times the measured."}, "notes": ["BoltzTraP2 interpolated the bands from 1598 irreducible k-points. The sums over the Fermi surface are at 300 K, without spin–orbit coupling. The plasma frequency is Drude's, unscreened. All electrons are taken to have one mean free path λ, which isn't calculated. Correlations that make electrons heavier are left out.", "These are the figures of the magnetic order that is given, and can change much with that order.", "The remaining notes are on the crystal's structure and ground state.", "r²SCAN puts the magnetic metals Cr, Fe and Co too low in energy beside many of their compounds, so one that has been made can seem unstable, most of all where that element is among its competing phases.", "r²SCAN can give a metal moments that are too large, or that the real one lacks, and can choose the wrong order."], "caution": "The crystal's structure or ground state is in some doubt; see the notes after the results.", "values": {"plasma_frequency_eV": 6.42, "rms_fermi_velocity_1e5_m_per_s": 6.22, "resistivity_times_mean_free_path_1e-16_ohm_m2": 9.27, "lowest_plasma_frequency_eV": 6.27, "highest_plasma_frequency_eV": 6.61, "resistivity_times_mean_free_path_along_best_axis_1e-16_ohm_m2": 8.04, "resistivity_times_mean_free_path_along_worst_axis_1e-16_ohm_m2": 10.8, "spin_polarisation_of_current_percent": 61}, "structure": {"cell": {"a": 2.848, "b": 4.03, "c": 20.072}, "sites": [["Fe", "8i", 0, 0, 0.1997], ["Fe", "8i", 0, 0, 0.4015], ["Co", "4a", 0, 0, 0]], "relaxed_in": "r²SCAN", "starting_structure": "a calculated one from the Alexandria database"}, "ground_state": {"method": "r²SCAN", "program": "dft", "energy_above_hull_meV_per_atom": 44, "magnetic_order": "ferromagnetic"}, "notes_on_the_results": {"notes": ["The plasma frequency is 6.61 eV along a, 6.38 along b and 6.27 along c, with a root mean square of 6.42.", "The resistivity times λ is 8.04 × 10⁻¹⁶ Ω m² along a, 9.37 along b and 10.8 along c, with a harmonic mean of 9.27.", "The mean plasma frequency is 5.75 eV for the majority spin and 2.85 eV for the minority spin, which add in squares. In these sums the two spins have 0.13 and 0.34 states per eV and atom, with root-mean-square velocities of 10.7 and 3.24 × 10⁵ m/s. With one relaxation time, the current's spin polarisation is 61%, in favour of the majority spin.", "The remaining notes are on the crystal's structure and ground state.", "The crystal lies 44 meV per atom above another structure of this formula, one from Alexandria in space group I4/mmm."]}, "run_times": {"this_property": ["r²SCAN single point with band energies, 7 runs (5 atoms, 1,600 k-points, spin-polarised): from 10 s to 17 s (both of those: bands at 533 k-points) on 16 vCPUs (AMD EPYC), summing to 1.7 min.", "BoltzTraP2, band interpolation and Boltzmann transport, 3 runs (5 atoms, 13 bands): from 23 s (229 irreducible k-points) to 38 s (1,598 irreducible k-points) on 4 vCPUs (Intel Xeon), summing to 87 s.", "Together these used 33 vCPU-minutes."]}}